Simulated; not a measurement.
{"formula": "La3(TeO6)(BO3)", "space_group": "P6_3", "property": "band gap under pressure", "method": {"name": "r²SCAN, from cells of slightly less and more volume with the shape and atoms relaxed, at 0 K", "program": "dft", "known_error": "In our tests of r²SCAN on nine mostly stiff crystals without moments, the gap's dE/d ln V was on average 1.0 eV from the measured one and its dE/dP 7 meV per GPa, though a soft crystal's error per GPa can be many times that."}, "notes": ["The slopes leave out spin–orbit coupling, which can change them.", "The remaining notes are on the crystal's structure and ground state.", "The gap in r²SCAN is typically 20 to 30% too narrow, by our tests."], "structure": {"cell": {"a": 8.929, "c": 5.685}, "sites": [["La", "6c", 0.0729, 0.3523, 0], ["B", "2a", 0, 0, 0.334], ["Te", "2b", "1/3", "2/3", 0.4588], ["O", "6c", 0.0393, 0.1697, 0.3414], ["O", "6c", 0.1365, 0.605, 0.25], ["O", "6c", 0.2236, 0.7579, 0.6541]], "relaxed_in": "r²SCAN", "starting_structure": "a guess, made by putting other elements into another crystal's structure, and relaxing or resizing it with learned potentials"}, "values": {"gap_slope_with_pressure_meV_per_GPa": 27.4, "gap_slope_with_log_volume_eV": -3.08, "least_direct_gap_slope_with_log_volume_eV": -2.7, "hydrostatic_bulk_modulus_GPa": 113}, "ground_state": {"method": "r²SCAN", "program": "dft", "energy_above_hull_meV_per_atom": 0, "band_gap_eV": 4.32, "band_gap_with_spin_orbit_eV": 4.32, "magnetic_order": "none"}, "notes_on_the_results": {"notes": ["With 2% less and more volume (steps of 0.02 in ln V), and the shape and atoms relaxed, the pressure changes by +2.40 and −2.10 GPa, which is a bulk modulus of 113 GPa. Each 1% of volume changes a by 0.34% and c by 0.32%.", "The r²SCAN gap changes by +63 meV when squeezed and by −60 meV when stretched, so dE/d ln V is −3.08 eV and dE/dP is 27.4 meV per GPa.", "The least direct gap changes by +56 meV when squeezed and by −52 meV when stretched, so its dE/d ln V is −2.70 eV and its dE/dP is 24.0 meV per GPa."]}, "run_times": {"this_property": ["r²SCAN relaxation in a fixed cell, 5 runs (28 atoms, 175 k-points): from 21 s (1 step) to 44 s (5 steps) on 16 vCPUs (AMD EPYC), summing to 2.8 min.", "r²SCAN single point with band energies, 3 runs (28 atoms, 36 k-points, bands at 34 k-points): 16 to 21 s each on 16 vCPUs (AMD EPYC), summing to 54 s.", "Together these used 58 vCPU-minutes."]}}